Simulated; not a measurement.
{"series": "A free film of HfO2 with faces that come from the fluorite cube's {110}, 8 layers of cations thick, at its crystal's own lattice, with 1 × (HF taken up) on each face of the cell", "what_changes": "the phase and its face", "about": "These values are gathered from the members' own records, and the series may have further members that aren't given here. A pair of members is compared in the methods that have both. The methods disagree on it if two put it in opposite orders, each by more than any stated margin, and it's otherwise too close to tell if one is within that margin. Signs are counted likewise. A percentage is null where the mean size is within the margin. Agreement between methods doesn't show that they're right.", "quantities": [{"quantity": "the mean surface energy of its two faces, against free HF at 0 K, in J/m²", "methods_and_checks": ["Single points, in VASP unless another code is named, on r²SCAN+rVV10 structures that the learned potential PET-MAD searched, at 0 K with static nuclei. One-shot HSE06 is HSE06's energy and levels on r²SCAN+rVV10's orbitals, without self-consistency. It hasn't been checked against measurements. A search with twice the effort, from another seed, found a lower form, by over 0.02 J/m², in 3 of 34 films with an ending or moved ions that keep their phase. The largest gain was 0.09 J/m², or 8% of their mean surface energy. The records give the forms so found, but a film with no such start may have missed as much."], "members": [{"member": "monoclinic (P2₁/c), (-101)", "r²SCAN+rVV10": 0.636, "r²SCAN": 0.414, "PBEsol": 0.389, "LDA": 0.511, "one-shot HSE06": 0.317, "HSE06": 0.312}, {"member": "monoclinic (P2₁/c), (011)", "r²SCAN+rVV10": 0.662, "r²SCAN": 0.462, "PBEsol": 0.439, "LDA": 0.53, "one-shot HSE06": 0.381}, {"member": "monoclinic (P2₁/c), (110)", "r²SCAN+rVV10": 0.774, "r²SCAN": 0.572, "PBEsol": 0.525, "LDA": 0.615, "one-shot HSE06": 0.486}, {"member": "polar orthorhombic (Pca2₁), (011)", "note": "A film that we count as having left this phase is 0.10 J/m² lower in r²SCAN+rVV10. Its faces have over 11 μC/cm² of uncancelled charge. Any faces with which it leaves its phase are passed over, so its faces needn't be those that it has at other thicknesses. The bare film that its change counts from is only metastable, 0.36 J/m² over one that has left the phase, in r²SCAN+rVV10."}, {"member": "polar orthorhombic (Pca2₁), (101)", "note": "A film that we count as having left this phase is 0.18 J/m² lower in r²SCAN+rVV10. Its faces have over 11 μC/cm² of uncancelled charge. Any faces with which it leaves its phase are passed over, so its faces needn't be those that it has at other thicknesses. The bare film that its change counts from is only metastable, 0.27 J/m² over one that has left the phase, in r²SCAN+rVV10."}, {"member": "polar orthorhombic (Pca2₁), (110)", "r²SCAN+rVV10": 0.76, "r²SCAN": 0.546, "PBEsol": 0.507, "LDA": 0.59, "one-shot HSE06": 0.46, "HSE06": 0.455}, {"member": "tetragonal (P4₂/nmc), (100)", "note": "A film that we count as having left this phase is 0.05 J/m² lower in r²SCAN+rVV10.", "r²SCAN+rVV10": 0.689, "r²SCAN": 0.47, "PBEsol": 0.437, "LDA": 0.542, "one-shot HSE06": 0.392, "HSE06": 0.388}, {"member": "tetragonal (P4₂/nmc), (112)", "note": "A film that we count as having left this phase is 0.21 J/m² lower in r²SCAN+rVV10. Any faces with which it leaves its phase are passed over, so its faces needn't be those that it has at other thicknesses. The bare film that its change counts from is only metastable, 0.30 J/m² over one that has left the phase, in r²SCAN+rVV10.", "r²SCAN+rVV10": 0.677, "r²SCAN": 0.432, "PBEsol": 0.411, "LDA": 0.568, "one-shot HSE06": 0.328, "HSE06": 0.325}], "agreement": {"margin": 0.02, "all methods": {"on_each_member's_sign": {"agree": 6, "disagree": 0}, "on_each_pair's_order": {"agree": 9, "disagree": 2, "too_close_to_tell": 4}}, "r²SCAN against r²SCAN+rVV10": {"on_each_member's_sign": {"agree": 6, "disagree": 0}, "on_each_pair's_order": {"agree": 10, "disagree": 0, "too_close_to_tell": 5}, "mean_difference": -0.217, "mean_absolute_difference_as_percent_of_the_mean_size": 31.0, "mean_absolute_difference_in_changes_between_members_as_percent_of_their_mean_size": 29.1}, "PBEsol against r²SCAN+rVV10": {"on_each_member's_sign": {"agree": 6, "disagree": 0}, "on_each_pair's_order": {"agree": 11, "disagree": 0, "too_close_to_tell": 4}, "mean_difference": -0.248, "mean_absolute_difference_as_percent_of_the_mean_size": 35.5, "mean_absolute_difference_in_changes_between_members_as_percent_of_their_mean_size": 23.7}, "LDA against r²SCAN+rVV10": {"on_each_member's_sign": {"agree": 6, "disagree": 0}, "on_each_pair's_order": {"agree": 10, "disagree": 0, "too_close_to_tell": 5}, "mean_difference": -0.14, "mean_absolute_difference_as_percent_of_the_mean_size": 20.1, "mean_absolute_difference_in_changes_between_members_as_percent_of_their_mean_size": 42.4}, "one-shot HSE06 against r²SCAN+rVV10": {"on_each_member's_sign": {"agree": 6, "disagree": 0}, "on_each_pair's_order": {"agree": 10, "disagree": 0, "too_close_to_tell": 5}, "mean_difference": -0.306, "mean_absolute_difference_as_percent_of_the_mean_size": 43.7, "mean_absolute_difference_in_changes_between_members_as_percent_of_their_mean_size": 43.8}, "HSE06 against r²SCAN+rVV10": {"on_each_member's_sign": {"agree": 4, "disagree": 0}, "on_each_pair's_order": {"agree": 4, "disagree": 0, "too_close_to_tell": 2}, "mean_difference": -0.321, "mean_absolute_difference_as_percent_of_the_mean_size": 46.4, "mean_absolute_difference_in_changes_between_members_as_percent_of_their_mean_size": 44.8}}}, {"quantity": "the film's energy over the compound's usual crystal, against free HF at 0 K, in meV per cation", "methods_and_checks": ["Single points, in VASP unless another code is named, on r²SCAN+rVV10 structures that the learned potential PET-MAD searched, at 0 K with static nuclei. One-shot HSE06 is HSE06's energy and levels on r²SCAN+rVV10's orbitals, without self-consistency. It hasn't been checked against measurements. A search with twice the effort, from another seed, found a lower form, by over 0.02 J/m², in 3 of 34 films with an ending or moved ions that keep their phase. The largest gain was 0.09 J/m², or 8% of their mean surface energy. The records give the forms so found, but a film with no such start may have missed as much."], "members": [{"member": "monoclinic (P2₁/c), (-101)", "r²SCAN+rVV10": 172.1, "r²SCAN": 111.9, "PBEsol": 105.3, "LDA": 138.4, "one-shot HSE06": 85.7, "HSE06": 84.3}, {"member": "monoclinic (P2₁/c), (011)", "r²SCAN+rVV10": 192.4, "r²SCAN": 134.4, "PBEsol": 127.6, "LDA": 154.0, "one-shot HSE06": 110.9}, {"member": "monoclinic (P2₁/c), (110)", "r²SCAN+rVV10": 228.8, "r²SCAN": 169.1, "PBEsol": 155.2, "LDA": 181.6, "one-shot HSE06": 143.7}, {"member": "polar orthorhombic (Pca2₁), (011)", "note": "A film that we count as having left this phase is 0.10 J/m² lower in r²SCAN+rVV10. Its faces have over 11 μC/cm² of uncancelled charge. Any faces with which it leaves its phase are passed over, so its faces needn't be those that it has at other thicknesses. The bare film that its change counts from is only metastable, 0.36 J/m² over one that has left the phase, in r²SCAN+rVV10.", "r²SCAN+rVV10": 330.9, "r²SCAN": 282.1, "PBEsol": 263.1, "LDA": 283.0, "one-shot HSE06": 263.6}, {"member": "polar orthorhombic (Pca2₁), (101)", "note": "A film that we count as having left this phase is 0.18 J/m² lower in r²SCAN+rVV10. Its faces have over 11 μC/cm² of uncancelled charge. Any faces with which it leaves its phase are passed over, so its faces needn't be those that it has at other thicknesses. The bare film that its change counts from is only metastable, 0.27 J/m² over one that has left the phase, in r²SCAN+rVV10.", "r²SCAN+rVV10": 330.1, "r²SCAN": 279.5, "PBEsol": 266.2, "LDA": 288.9, "one-shot HSE06": 257.6, "HSE06": 256.0}, {"member": "polar orthorhombic (Pca2₁), (110)", "r²SCAN+rVV10": 261.1, "r²SCAN": 217.2, "PBEsol": 204.2, "LDA": 216.5, "one-shot HSE06": 202.9, "HSE06": 202.0}, {"member": "tetragonal (P4₂/nmc), (100)", "note": "A film that we count as having left this phase is 0.05 J/m² lower in r²SCAN+rVV10.", "r²SCAN+rVV10": 325.6, "r²SCAN": 282.4, "PBEsol": 260.1, "LDA": 270.0, "one-shot HSE06": 267.9, "HSE06": 266.1}, {"member": "tetragonal (P4₂/nmc), (112)", "note": "A film that we count as having left this phase is 0.21 J/m² lower in r²SCAN+rVV10. Any faces with which it leaves its phase are passed over, so its faces needn't be those that it has at other thicknesses. The bare film that its change counts from is only metastable, 0.30 J/m² over one that has left the phase, in r²SCAN+rVV10.", "r²SCAN+rVV10": 319.7, "r²SCAN": 270.0, "PBEsol": 251.4, "LDA": 275.7, "one-shot HSE06": 248.6, "HSE06": 247.0}], "agreement": {"margin": 3.0, "all methods": {"on_each_member's_sign": {"agree": 8, "disagree": 0}, "on_each_pair's_order": {"agree": 24, "disagree": 4}}, "r²SCAN against r²SCAN+rVV10": {"on_each_member's_sign": {"agree": 8, "disagree": 0}, "on_each_pair's_order": {"agree": 25, "disagree": 0, "too_close_to_tell": 3}, "mean_difference": -51.8, "mean_absolute_difference_as_percent_of_the_mean_size": 19.2, "mean_absolute_difference_in_changes_between_members_as_percent_of_their_mean_size": 10.5}, "PBEsol against r²SCAN+rVV10": {"on_each_member's_sign": {"agree": 8, "disagree": 0}, "on_each_pair's_order": {"agree": 26, "disagree": 0, "too_close_to_tell": 2}, "mean_difference": -66.0, "mean_absolute_difference_as_percent_of_the_mean_size": 24.4, "mean_absolute_difference_in_changes_between_members_as_percent_of_their_mean_size": 6.9}, "LDA against r²SCAN+rVV10": {"on_each_member's_sign": {"agree": 8, "disagree": 0}, "on_each_pair's_order": {"agree": 26, "disagree": 1, "too_close_to_tell": 1}, "mean_difference": -44.1, "mean_absolute_difference_as_percent_of_the_mean_size": 16.3, "mean_absolute_difference_in_changes_between_members_as_percent_of_their_mean_size": 10.2}, "one-shot HSE06 against r²SCAN+rVV10": {"on_each_member's_sign": {"agree": 8, "disagree": 0}, "on_each_pair's_order": {"agree": 25, "disagree": 2, "too_close_to_tell": 1}, "mean_difference": -72.5, "mean_absolute_difference_as_percent_of_the_mean_size": 26.8, "mean_absolute_difference_in_changes_between_members_as_percent_of_their_mean_size": 17.7}, "HSE06 against r²SCAN+rVV10": {"on_each_member's_sign": {"agree": 5, "disagree": 0}, "on_each_pair's_order": {"agree": 9, "disagree": 1}, "mean_difference": -70.6, "mean_absolute_difference_as_percent_of_the_mean_size": 25.1, "mean_absolute_difference_in_changes_between_members_as_percent_of_their_mean_size": 18.9}}}, {"quantity": "the film's gap, in eV", "methods_and_checks": ["Single points, in VASP unless another code is named, on r²SCAN+rVV10 structures that the learned potential PET-MAD searched, at 0 K with static nuclei. One-shot HSE06 is HSE06's energy and levels on r²SCAN+rVV10's orbitals, without self-consistency. The crystals' ionisation energies in HSE06, one-shot or self-consistent, against 9 from photoemission on oxides and GaN: 7% off on average (our mark is 10%), and 3 are too large in size; the changes between them are 71% off (mark 50%), and 24 of 27 go the right way. This missed our marks. A search with twice the effort, from another seed, found a lower form, by over 0.02 J/m², in 3 of 34 films with an ending or moved ions that keep their phase. The largest gain was 0.09 J/m², or 8% of their mean surface energy. The records give the forms so found, but a film with no such start may have missed as much. With hydrogen on the faces, the levels depend on which of several nearly tied arrangements is lowest. In 33 of our first 94 watered films with several forms, those within 0.1 eV of each other differed by over 0.5 eV in the vacuum's step, and by up to 1.9 eV, or 30% of an ionisation energy. One-shot gaps are wider than self-consistent ones by 10% in TiO2, 32% in CeO2, and within 5% of them in our other compounds that had both."], "members": [{"member": "monoclinic (P2₁/c), (-101)", "r²SCAN+rVV10": 4.7, "one-shot HSE06": 5.9, "HSE06": 5.81}, {"member": "monoclinic (P2₁/c), (011)", "r²SCAN+rVV10": 4.7, "one-shot HSE06": 5.91}, {"member": "monoclinic (P2₁/c), (110)", "r²SCAN+rVV10": 4.64, "one-shot HSE06": 5.87}, {"member": "polar orthorhombic (Pca2₁), (011)", "note": "A film that we count as having left this phase is 0.10 J/m² lower in r²SCAN+rVV10. Its faces have over 11 μC/cm² of uncancelled charge. Any faces with which it leaves its phase are passed over, so its faces needn't be those that it has at other thicknesses. The bare film that its change counts from is only metastable, 0.36 J/m² over one that has left the phase, in r²SCAN+rVV10.", "r²SCAN+rVV10": 3.32, "one-shot HSE06": 4.53}, {"member": "polar orthorhombic (Pca2₁), (101)", "note": "A film that we count as having left this phase is 0.18 J/m² lower in r²SCAN+rVV10. Its faces have over 11 μC/cm² of uncancelled charge. Any faces with which it leaves its phase are passed over, so its faces needn't be those that it has at other thicknesses. The bare film that its change counts from is only metastable, 0.27 J/m² over one that has left the phase, in r²SCAN+rVV10.", "r²SCAN+rVV10": 3.35, "one-shot HSE06": 4.55, "HSE06": 4.32}, {"member": "polar orthorhombic (Pca2₁), (110)", "r²SCAN+rVV10": 4.77, "one-shot HSE06": 5.99, "HSE06": 5.87}, {"member": "tetragonal (P4₂/nmc), (100)", "note": "A film that we count as having left this phase is 0.05 J/m² lower in r²SCAN+rVV10.", "r²SCAN+rVV10": 4.9, "one-shot HSE06": 6.09, "HSE06": 5.97}, {"member": "tetragonal (P4₂/nmc), (112)", "note": "A film that we count as having left this phase is 0.21 J/m² lower in r²SCAN+rVV10. Any faces with which it leaves its phase are passed over, so its faces needn't be those that it has at other thicknesses. The bare film that its change counts from is only metastable, 0.30 J/m² over one that has left the phase, in r²SCAN+rVV10.", "r²SCAN+rVV10": 4.88, "one-shot HSE06": 6.15, "HSE06": 6.02}], "agreement": {"margin": 0.05, "all methods": {"on_each_member's_sign": {"agree": 8, "disagree": 0}, "on_each_pair's_order": {"agree": 23, "disagree": 0, "too_close_to_tell": 5}}, "one-shot HSE06 against r²SCAN+rVV10": {"on_each_member's_sign": {"agree": 8, "disagree": 0}, "on_each_pair's_order": {"agree": 23, "disagree": 0, "too_close_to_tell": 5}, "mean_difference": 1.22, "mean_absolute_difference_as_percent_of_the_mean_size": 27.6, "mean_absolute_difference_in_changes_between_members_as_percent_of_their_mean_size": 4.0}, "HSE06 against r²SCAN+rVV10": {"on_each_member's_sign": {"agree": 5, "disagree": 0}, "on_each_pair's_order": {"agree": 9, "disagree": 0, "too_close_to_tell": 1}, "mean_difference": 1.08, "mean_absolute_difference_as_percent_of_the_mean_size": 23.8, "mean_absolute_difference_in_changes_between_members_as_percent_of_their_mean_size": 11.6}}}, {"quantity": "the crystal's ionisation energy through the film's faces, as their mean, in eV", "methods_and_checks": ["Single points, in VASP unless another code is named, on r²SCAN+rVV10 structures that the learned potential PET-MAD searched, at 0 K with static nuclei. One-shot HSE06 is HSE06's energy and levels on r²SCAN+rVV10's orbitals, without self-consistency. The crystals' ionisation energies in HSE06, one-shot or self-consistent, against 9 from photoemission on oxides and GaN: 7% off on average (our mark is 10%), and 3 are too large in size; the changes between them are 71% off (mark 50%), and 24 of 27 go the right way. This missed our marks. A search with twice the effort, from another seed, found a lower form, by over 0.02 J/m², in 3 of 34 films with an ending or moved ions that keep their phase. The largest gain was 0.09 J/m², or 8% of their mean surface energy. The records give the forms so found, but a film with no such start may have missed as much. With hydrogen on the faces, the levels depend on which of several nearly tied arrangements is lowest. In 33 of our first 94 watered films with several forms, those within 0.1 eV of each other differed by over 0.5 eV in the vacuum's step, and by up to 1.9 eV, or 30% of an ionisation energy. One-shot gaps are wider than self-consistent ones by 10% in TiO2, 32% in CeO2, and within 5% of them in our other compounds that had both."], "members": [{"member": "monoclinic (P2₁/c), (-101)", "r²SCAN+rVV10": 7.67, "one-shot HSE06": 8.41, "HSE06": 8.46}, {"member": "monoclinic (P2₁/c), (011)", "r²SCAN+rVV10": 7.62, "one-shot HSE06": 8.36}, {"member": "monoclinic (P2₁/c), (110)", "r²SCAN+rVV10": 7.75, "one-shot HSE06": 8.49}, {"member": "polar orthorhombic (Pca2₁), (011)", "note": "A film that we count as having left this phase is 0.10 J/m² lower in r²SCAN+rVV10. Its faces have over 11 μC/cm² of uncancelled charge. Any faces with which it leaves its phase are passed over, so its faces needn't be those that it has at other thicknesses. The bare film that its change counts from is only metastable, 0.36 J/m² over one that has left the phase, in r²SCAN+rVV10."}, {"member": "polar orthorhombic (Pca2₁), (101)", "note": "A film that we count as having left this phase is 0.18 J/m² lower in r²SCAN+rVV10. Its faces have over 11 μC/cm² of uncancelled charge. Any faces with which it leaves its phase are passed over, so its faces needn't be those that it has at other thicknesses. The bare film that its change counts from is only metastable, 0.27 J/m² over one that has left the phase, in r²SCAN+rVV10."}, {"member": "polar orthorhombic (Pca2₁), (110)", "r²SCAN+rVV10": 7.65, "one-shot HSE06": 8.4, "HSE06": 8.42}, {"member": "tetragonal (P4₂/nmc), (100)", "note": "A film that we count as having left this phase is 0.05 J/m² lower in r²SCAN+rVV10.", "r²SCAN+rVV10": 7.63, "one-shot HSE06": 8.33, "HSE06": 8.36}, {"member": "tetragonal (P4₂/nmc), (112)", "note": "A film that we count as having left this phase is 0.21 J/m² lower in r²SCAN+rVV10. Any faces with which it leaves its phase are passed over, so its faces needn't be those that it has at other thicknesses. The bare film that its change counts from is only metastable, 0.30 J/m² over one that has left the phase, in r²SCAN+rVV10.", "r²SCAN+rVV10": 8.73, "one-shot HSE06": 9.44, "HSE06": 9.54}], "agreement": {"margin": 0.05, "all methods": {"on_each_member's_sign": {"agree": 6, "disagree": 0}, "on_each_pair's_order": {"agree": 9, "disagree": 0, "too_close_to_tell": 6}}, "one-shot HSE06 against r²SCAN+rVV10": {"on_each_member's_sign": {"agree": 6, "disagree": 0}, "on_each_pair's_order": {"agree": 9, "disagree": 0, "too_close_to_tell": 6}, "mean_difference": 0.73, "mean_absolute_difference_as_percent_of_the_mean_size": 9.3, "mean_absolute_difference_in_changes_between_members_as_percent_of_their_mean_size": 5.7}, "HSE06 against r²SCAN+rVV10": {"on_each_member's_sign": {"agree": 4, "disagree": 0}, "on_each_pair's_order": {"agree": 3, "disagree": 0, "too_close_to_tell": 3}, "mean_difference": 0.775, "mean_absolute_difference_as_percent_of_the_mean_size": 9.8, "mean_absolute_difference_in_changes_between_members_as_percent_of_their_mean_size": 7.8}}}, {"quantity": "the energy of the change from the bare film, against free HF at 0 K, in eV for each (HF taken up)", "methods_and_checks": ["Single points, in VASP unless another code is named, on r²SCAN+rVV10 structures that the learned potential PET-MAD searched, at 0 K with static nuclei. One-shot HSE06 is HSE06's energy and levels on r²SCAN+rVV10's orbitals, without self-consistency. It hasn't been checked against measurements. A search with twice the effort, from another seed, found a lower form, by over 0.02 J/m², in 3 of 34 films with an ending or moved ions that keep their phase. The largest gain was 0.09 J/m², or 8% of their mean surface energy. The records give the forms so found, but a film with no such start may have missed as much."], "members": [{"member": "monoclinic (P2₁/c), (-101)", "r²SCAN+rVV10": -2.63, "r²SCAN": -2.602, "PBEsol": -2.396, "LDA": -2.603, "one-shot HSE06": -2.503, "HSE06": -2.502}, {"member": "monoclinic (P2₁/c), (011)", "r²SCAN+rVV10": -3.076, "r²SCAN": -3.0, "PBEsol": -2.781, "LDA": -3.03, "one-shot HSE06": -2.869}, {"member": "monoclinic (P2₁/c), (110)", "r²SCAN+rVV10": -2.662, "r²SCAN": -2.577, "PBEsol": -2.375, "LDA": -2.61, "one-shot HSE06": -2.433}, {"member": "polar orthorhombic (Pca2₁), (011)", "note": "A film that we count as having left this phase is 0.10 J/m² lower in r²SCAN+rVV10. Its faces have over 11 μC/cm² of uncancelled charge. Any faces with which it leaves its phase are passed over, so its faces needn't be those that it has at other thicknesses. The bare film that its change counts from is only metastable, 0.36 J/m² over one that has left the phase, in r²SCAN+rVV10.", "r²SCAN+rVV10": -2.709, "r²SCAN": -2.613, "PBEsol": -2.439, "LDA": -2.713, "one-shot HSE06": -2.477}, {"member": "polar orthorhombic (Pca2₁), (101)", "note": "A film that we count as having left this phase is 0.18 J/m² lower in r²SCAN+rVV10. Its faces have over 11 μC/cm² of uncancelled charge. Any faces with which it leaves its phase are passed over, so its faces needn't be those that it has at other thicknesses. The bare film that its change counts from is only metastable, 0.27 J/m² over one that has left the phase, in r²SCAN+rVV10.", "r²SCAN+rVV10": -3.1, "r²SCAN": -3.024, "PBEsol": -2.825, "LDA": -3.089, "one-shot HSE06": -2.901, "HSE06": -2.901}, {"member": "polar orthorhombic (Pca2₁), (110)", "r²SCAN+rVV10": -2.991, "r²SCAN": -2.906, "PBEsol": -2.677, "LDA": -2.922, "one-shot HSE06": -2.759, "HSE06": -2.755}, {"member": "tetragonal (P4₂/nmc), (112)", "note": "A film that we count as having left this phase is 0.21 J/m² lower in r²SCAN+rVV10. Any faces with which it leaves its phase are passed over, so its faces needn't be those that it has at other thicknesses. The bare film that its change counts from is only metastable, 0.30 J/m² over one that has left the phase, in r²SCAN+rVV10.", "r²SCAN+rVV10": -3.202, "r²SCAN": -3.183, "PBEsol": -2.934, "LDA": -3.052, "one-shot HSE06": -3.098, "HSE06": -3.091}], "agreement": {"margin": 0.03, "all methods": {"on_each_member's_sign": {"agree": 7, "disagree": 0}, "on_each_pair's_order": {"agree": 16, "disagree": 2, "too_close_to_tell": 3}}, "r²SCAN against r²SCAN+rVV10": {"on_each_member's_sign": {"agree": 7, "disagree": 0}, "on_each_pair's_order": {"agree": 18, "disagree": 0, "too_close_to_tell": 3}, "mean_difference": 0.0664, "mean_absolute_difference_as_percent_of_the_mean_size": 2.3, "mean_absolute_difference_in_changes_between_members_as_percent_of_their_mean_size": 12.0}, "PBEsol against r²SCAN+rVV10": {"on_each_member's_sign": {"agree": 7, "disagree": 0}, "on_each_pair's_order": {"agree": 19, "disagree": 0, "too_close_to_tell": 2}, "mean_difference": 0.278, "mean_absolute_difference_as_percent_of_the_mean_size": 9.5, "mean_absolute_difference_in_changes_between_members_as_percent_of_their_mean_size": 10.5}, "LDA against r²SCAN+rVV10": {"on_each_member's_sign": {"agree": 7, "disagree": 0}, "on_each_pair's_order": {"agree": 17, "disagree": 1, "too_close_to_tell": 3}, "mean_difference": 0.0501, "mean_absolute_difference_as_percent_of_the_mean_size": 1.8, "mean_absolute_difference_in_changes_between_members_as_percent_of_their_mean_size": 20.4}, "one-shot HSE06 against r²SCAN+rVV10": {"on_each_member's_sign": {"agree": 7, "disagree": 0}, "on_each_pair's_order": {"agree": 18, "disagree": 1, "too_close_to_tell": 2}, "mean_difference": 0.19, "mean_absolute_difference_as_percent_of_the_mean_size": 6.5, "mean_absolute_difference_in_changes_between_members_as_percent_of_their_mean_size": 21.1}, "HSE06 against r²SCAN+rVV10": {"on_each_member's_sign": {"agree": 4, "disagree": 0}, "on_each_pair's_order": {"agree": 6, "disagree": 0}, "mean_difference": 0.169, "mean_absolute_difference_as_percent_of_the_mean_size": 5.7, "mean_absolute_difference_in_changes_between_members_as_percent_of_their_mean_size": 24.4}}}, {"quantity": "the mean surface stress, in N/m", "methods_and_checks": ["Single points, in VASP unless another code is named, on r²SCAN+rVV10 structures that the learned potential PET-MAD searched, at 0 K with static nuclei. One-shot HSE06 is HSE06's energy and levels on r²SCAN+rVV10's orbitals, without self-consistency. It hasn't been checked against measurements. A search with twice the effort, from another seed, found a lower form, by over 0.02 J/m², in 3 of 34 films with an ending or moved ions that keep their phase. The largest gain was 0.09 J/m², or 8% of their mean surface energy. The records give the forms so found, but a film with no such start may have missed as much."], "members": [{"member": "monoclinic (P2₁/c), (-101)", "r²SCAN+rVV10": 1.4}, {"member": "monoclinic (P2₁/c), (011)", "r²SCAN+rVV10": 0.03}, {"member": "monoclinic (P2₁/c), (110)", "r²SCAN+rVV10": -0.32}, {"member": "polar orthorhombic (Pca2₁), (011)", "note": "A film that we count as having left this phase is 0.10 J/m² lower in r²SCAN+rVV10. Its faces have over 11 μC/cm² of uncancelled charge. Any faces with which it leaves its phase are passed over, so its faces needn't be those that it has at other thicknesses. The bare film that its change counts from is only metastable, 0.36 J/m² over one that has left the phase, in r²SCAN+rVV10."}, {"member": "polar orthorhombic (Pca2₁), (101)", "note": "A film that we count as having left this phase is 0.18 J/m² lower in r²SCAN+rVV10. Its faces have over 11 μC/cm² of uncancelled charge. Any faces with which it leaves its phase are passed over, so its faces needn't be those that it has at other thicknesses. The bare film that its change counts from is only metastable, 0.27 J/m² over one that has left the phase, in r²SCAN+rVV10."}, {"member": "polar orthorhombic (Pca2₁), (110)", "r²SCAN+rVV10": -0.57}, {"member": "tetragonal (P4₂/nmc), (100)", "note": "A film that we count as having left this phase is 0.05 J/m² lower in r²SCAN+rVV10.", "r²SCAN+rVV10": 0.5}, {"member": "tetragonal (P4₂/nmc), (112)", "note": "A film that we count as having left this phase is 0.21 J/m² lower in r²SCAN+rVV10. Any faces with which it leaves its phase are passed over, so its faces needn't be those that it has at other thicknesses. The bare film that its change counts from is only metastable, 0.30 J/m² over one that has left the phase, in r²SCAN+rVV10.", "r²SCAN+rVV10": 0.45}]}, {"quantity": "the vacuum's level beside the polarisation's negative face, over that beside its positive one, in eV", "methods_and_checks": ["Single points, in VASP unless another code is named, on r²SCAN+rVV10 structures that the learned potential PET-MAD searched, at 0 K with static nuclei. One-shot HSE06 is HSE06's energy and levels on r²SCAN+rVV10's orbitals, without self-consistency. It hasn't been checked against measurements. A search with twice the effort, from another seed, found a lower form, by over 0.02 J/m², in 3 of 34 films with an ending or moved ions that keep their phase. The largest gain was 0.09 J/m², or 8% of their mean surface energy. The records give the forms so found, but a film with no such start may have missed as much. With hydrogen on the faces, the levels depend on which of several nearly tied arrangements is lowest. In 33 of our first 94 watered films with several forms, those within 0.1 eV of each other differed by over 0.5 eV in the vacuum's step, and by up to 1.9 eV, or 30% of an ionisation energy."], "members": [{"member": "polar orthorhombic (Pca2₁), (011)", "note": "A film that we count as having left this phase is 0.10 J/m² lower in r²SCAN+rVV10. Its faces have over 11 μC/cm² of uncancelled charge. Any faces with which it leaves its phase are passed over, so its faces needn't be those that it has at other thicknesses. The bare film that its change counts from is only metastable, 0.36 J/m² over one that has left the phase, in r²SCAN+rVV10.", "r²SCAN+rVV10": 2.26, "r²SCAN": 2.26, "PBEsol": 2.07, "LDA": 2.06}, {"member": "polar orthorhombic (Pca2₁), (101)", "note": "A film that we count as having left this phase is 0.18 J/m² lower in r²SCAN+rVV10. Its faces have over 11 μC/cm² of uncancelled charge. Any faces with which it leaves its phase are passed over, so its faces needn't be those that it has at other thicknesses. The bare film that its change counts from is only metastable, 0.27 J/m² over one that has left the phase, in r²SCAN+rVV10.", "r²SCAN+rVV10": 2.61, "r²SCAN": 2.62, "PBEsol": 2.39, "LDA": 2.35}], "agreement": {"margin": 0.05, "all methods": {"on_each_member's_sign": {"agree": 2, "disagree": 0}, "on_each_pair's_order": {"agree": 1, "disagree": 0}}, "r²SCAN against r²SCAN+rVV10": {"on_each_member's_sign": {"agree": 2, "disagree": 0}, "on_each_pair's_order": {"agree": 1, "disagree": 0}, "mean_difference": 0.005, "mean_absolute_difference_as_percent_of_the_mean_size": 0.2, "mean_absolute_difference_in_changes_between_members_as_percent_of_their_mean_size": 2.9}, "PBEsol against r²SCAN+rVV10": {"on_each_member's_sign": {"agree": 2, "disagree": 0}, "on_each_pair's_order": {"agree": 1, "disagree": 0}, "mean_difference": -0.205, "mean_absolute_difference_as_percent_of_the_mean_size": 8.4, "mean_absolute_difference_in_changes_between_members_as_percent_of_their_mean_size": 8.6}, "LDA against r²SCAN+rVV10": {"on_each_member's_sign": {"agree": 2, "disagree": 0}, "on_each_pair's_order": {"agree": 1, "disagree": 0}, "mean_difference": -0.23, "mean_absolute_difference_as_percent_of_the_mean_size": 9.4, "mean_absolute_difference_in_changes_between_members_as_percent_of_their_mean_size": 17.1}}}, {"quantity": "the polar shift in the film's middle, as a percentage of the crystal's", "methods_and_checks": ["Single points, in VASP unless another code is named, on r²SCAN+rVV10 structures that the learned potential PET-MAD searched, at 0 K with static nuclei. One-shot HSE06 is HSE06's energy and levels on r²SCAN+rVV10's orbitals, without self-consistency. It hasn't been checked against measurements. A search with twice the effort, from another seed, found a lower form, by over 0.02 J/m², in 3 of 34 films with an ending or moved ions that keep their phase. The largest gain was 0.09 J/m², or 8% of their mean surface energy. The records give the forms so found, but a film with no such start may have missed as much. With hydrogen on the faces, the levels depend on which of several nearly tied arrangements is lowest. In 33 of our first 94 watered films with several forms, those within 0.1 eV of each other differed by over 0.5 eV in the vacuum's step, and by up to 1.9 eV, or 30% of an ionisation energy."], "members": [{"member": "polar orthorhombic (Pca2₁), (011)", "note": "A film that we count as having left this phase is 0.10 J/m² lower in r²SCAN+rVV10. Its faces have over 11 μC/cm² of uncancelled charge. Any faces with which it leaves its phase are passed over, so its faces needn't be those that it has at other thicknesses. The bare film that its change counts from is only metastable, 0.36 J/m² over one that has left the phase, in r²SCAN+rVV10.", "r²SCAN+rVV10": 65.0}, {"member": "polar orthorhombic (Pca2₁), (101)", "note": "A film that we count as having left this phase is 0.18 J/m² lower in r²SCAN+rVV10. Its faces have over 11 μC/cm² of uncancelled charge. Any faces with which it leaves its phase are passed over, so its faces needn't be those that it has at other thicknesses. The bare film that its change counts from is only metastable, 0.27 J/m² over one that has left the phase, in r²SCAN+rVV10.", "r²SCAN+rVV10": 49.0}, {"member": "polar orthorhombic (Pca2₁), (110)", "r²SCAN+rVV10": 95.0}]}]}